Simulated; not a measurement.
{"material": "amorphous Nb₆₇Hf₂₃Pb₁₀ oxide", "family": "optical oxide films and glasses", "design": {"base": "Nb", "second": "Hf", "second_percent": 23, "third": "Pb", "third_percent": 10, "fourth": null, "fourth_percent": 0}, "nominal_atomic_percent": {"Hf": 7.11, "Nb": 20.71, "O": 69.09, "Pb": 3.09}, "method": "One cell of this glass, which learned potentials quenched from the melt and DFT then relaxed. One cell's values scatter about the glass's. Springs kept the hot anions from pairing. So fast a quench leaves more disorder than a real glass has, and the composition may really crystallise or unmix. VASP then calculated the cells in r²SCAN+rVV10 at one k-point, without spin. A cell counts as relaxed if no force is over 0.15 eV/Å. A learned potential proposes how the ions follow a strain or a field, and directions in which it slides are pinned. That can leave one cell's modulus a fifth too high. The moduli are Voigt's averages, an upper bound. Neighbours are counted within 1.32 times the cation's usual distance to its three nearest anions, and their means are over the cations. The mean bond length averages each kind of bond's median. The formation energy is from the elements' crystals and molecules, whose runs had their own cutoff and k-meshes, with no correction. The electrons' responses are plain r²SCAN's. The spectrum is of independent electrons on a finer mesh, with the empty bands raised by HSE06's shift. Tauc's line is fitted where α is 30,000 to 200,000 per cm, and no gap is given where it ends well below the cells' lowest transitions. The index is at 633 nm, from ε∞ in a finite field, with that spectrum's dispersion.", "check_against_measurements": {"summary": "Against measurements on dense films and bulk glasses of oxides and oxynitrides, this method's mean error, and its root-mean-square error in a change, were: density 1% low and 5% (45 cases); Young's modulus 18% low and 21% (29 cases); index 1% high and 3% (34 cases); dielectric constant κ 3% low and 37% (76 cases); Tauc gap 13% low and 23% (31 cases, and 1 with no value). Over amorphous materials of all sorts, they were 1% high and 2% for 50 bond lengths, and 1% high and 13% for 53 coordination numbers. No formation energy or thermal conductivity was compared.", "properties": {"density": {"bar": "met", "least_change_taken_as_resolved": "12%"}, "Young's modulus": {"bar": "missed, with an error in a change of 21% (23% among films), against a bar of 11% and 64% for predicting no change", "least_change_taken_as_resolved": "26%"}, "refractive index": {"bar": "missed, with an error in a change of 4.1% among films, against a bar of 3.5% and 19% for predicting no change", "least_change_taken_as_resolved": "7%"}, "dielectric constant κ": {"bar": "missed, with an error in a change of 37% (45% among films), against a bar of 15% and 90% for predicting no change", "least_change_taken_as_resolved": "57%"}, "Tauc gap": {"bar": "missed, with an error in a change of 23%, against a bar of 9% and 39% for predicting no change", "least_change_taken_as_resolved": "26%"}, "mean bond length": {"bar": "missed, with an error in a change of 2.7% among films, against a bar of 2% and 22% for predicting no change", "least_change_taken_as_resolved": "4%"}, "mean coordination number": {"bar": "missed, with an error in a change of 13% (15% among films), against a bar of 10% and 69% for predicting no change", "least_change_taken_as_resolved": "17%"}}}, "atoms_in_the_cell": {"Hf": 7, "Nb": 20, "O": 67, "Pb": 3}, "density_g_per_cm3": 5.517, "youngs_modulus_gpa": 67.958, "mean_coordination": 5.767, "mean_bond_length_angstrom": 2.058, "formation_energy_ev_per_atom": -2.929, "static_dielectric_constant": 21.331, "refractive_index": 2.126, "tauc_gap_ev": 4.205, "bulk_modulus_gpa": 56.352, "shear_modulus_gpa": 26.158, "electronic_dielectric_constant": 4.304, "hse06_gap_between_levels_at_gamma_ev": 4.039, "failures": [], "structure_from_the_learned_potential": {"cubic_cell_side_angstrom": 11.317, "positions_angstrom": {"Hf": [[0.769, 4.444, 1.946], [9.78, 10.963, 4.634], [3.959, 3.471, 2.69], [0.45, 2.21, 3.999], [10.279, 8.118, 6.334], [7.16, 7.905, 11.098], [9.575, 5.539, 3.953]], "Nb": [[7.799, 0.784, 10.03], [7.148, 7.036, 7.468], [5.659, 3.601, 10.668], [1.533, 10.675, 11.109], [9.896, 9.625, 9.895], [10.09, 1.165, 7.437], [4.004, 1.114, 5.431], [1.648, 10.563, 5.117], [7.879, 8.96, 3.217], [2.297, 2.33, 10.559], [7.069, 5.374, 2.1], [3.313, 9.516, 2.73], [1.92, 2.723, 7.112], [3.64, 8.676, 9.97], [7.208, 10.899, 6.531], [10.139, 6.112, 11.297], [9.606, 4.695, 7.697], [0.743, 5.45, 5.908], [4.623, 0.501, 0.585], [3.963, 6.239, 1.256]], "O": [[2.213, 8.971, 4.262], [9.365, 2.789, 7.995], [6.932, 2.491, 9.815], [9.273, 10.813, 6.714], [10.839, 6.321, 7.32], [0.087, 9.816, 5.834], [7.614, 7.437, 9.191], [2.869, 10.646, 6.464], [9.711, 0.239, 9.14], [2.633, 5.302, 2.369], [7.845, 5.201, 7.826], [6.876, 3.956, 0.837], [2.623, 0.893, 0.722], [4.924, 1.954, 1.729], [0.604, 5.854, 0.376], [3.718, 8.166, 8.233], [5.383, 11.297, 5.982], [3.259, 7.07, 11.053], [2.062, 2.872, 2.914], [8.196, 6.21, 0.573], [2.311, 3.298, 8.906], [5.458, 6.569, 6.816], [5.806, 6.662, 0.892], [10.965, 6.839, 4.843], [9.955, 5.172, 9.723], [3.345, 11.182, 3.914], [5.419, 8.621, 10.455], [10.728, 2.657, 2.398], [1.655, 9.143, 10.063], [10.995, 10.473, 11.25], [9.53, 4.651, 5.791], [1.263, 3.348, 0.307], [10.303, 8.871, 8.28], [4.158, 4.313, 0.648], [1.995, 9.72, 1.501], [8.843, 1.379, 0.037], [4.588, 2.502, 4.378], [8.08, 9.902, 10.199], [8.499, 7.192, 6.233], [5.3, 5.112, 2.835], [5.441, 4.954, 9.562], [8.042, 4.298, 3.27], [6.332, 9.202, 4.042], [0.329, 3.988, 7.234], [8.868, 10.665, 2.869], [0.332, 0.154, 3.771], [2.329, 4.074, 5.882], [4.749, 10.386, 1.776], [0.26, 4.454, 4.125], [1.924, 1.459, 5.385], [3.907, 7.762, 2.489], [6.745, 9.077, 7.002], [7.521, 8.918, 1.401], [9.255, 8.993, 4.716], [8.115, 6.879, 3.232], [0.586, 1.298, 7.577], [2.062, 6.612, 6.267], [1.292, 0.897, 9.941], [10.229, 5.376, 2.009], [4.276, 2.148, 10.452], [7.322, 0.658, 8.011], [3.625, 10.564, 10.493], [10.302, 1.593, 5.459], [6.263, 0.247, 11.046], [7.817, 0.368, 4.967], [3.745, 2.031, 7.068], [9.913, 7.95, 10.926]], "Pb": [[4.511, 8.713, 6.001], [3.658, 5.74, 7.913], [8.534, 1.859, 2.202]]}}, "structure_relaxed_by_dft": {"cubic_cell_side_angstrom": 11.305, "positions_angstrom": {"Hf": [[0.773, 4.454, 1.939], [9.789, 10.94, 4.609], [3.942, 3.486, 2.682], [0.445, 2.211, 3.985], [10.27, 8.114, 6.332], [7.199, 7.907, 11.074], [9.561, 5.538, 3.961]], "Nb": [[7.808, 0.799, 10.013], [7.138, 7.012, 7.438], [5.635, 3.588, 10.647], [1.536, 10.656, 11.114], [9.886, 9.619, 9.886], [10.074, 1.143, 7.414], [4.015, 1.132, 5.421], [1.663, 10.579, 5.137], [7.862, 8.95, 3.22], [2.276, 2.317, 10.572], [7.062, 5.368, 2.081], [3.323, 9.498, 2.746], [1.91, 2.715, 7.115], [3.666, 8.681, 9.963], [7.209, 10.869, 6.507], [10.126, 6.099, 11.292], [9.598, 4.687, 7.698], [0.754, 5.446, 5.899], [4.628, 0.501, 0.585], [3.976, 6.236, 1.259]], "O": [[2.236, 8.975, 4.283], [9.362, 2.769, 7.988], [6.913, 2.49, 9.784], [9.283, 10.753, 6.699], [10.818, 6.305, 7.323], [0.109, 9.789, 5.818], [7.611, 7.441, 9.154], [2.876, 10.662, 6.49], [9.703, 0.222, 9.134], [2.625, 5.299, 2.375], [7.83, 5.187, 7.811], [6.843, 3.924, 0.839], [2.604, 0.902, 0.733], [4.899, 1.962, 1.728], [0.61, 5.876, 0.368], [3.74, 8.157, 8.228], [5.402, 0.013, 5.967], [3.287, 7.076, 11.04], [2.043, 2.874, 2.895], [8.177, 6.174, 0.565], [2.3, 3.279, 8.909], [5.444, 6.535, 6.788], [5.811, 6.657, 0.869], [10.944, 6.836, 4.843], [9.934, 5.15, 9.714], [3.345, 11.187, 3.92], [5.437, 8.624, 10.453], [10.678, 2.652, 2.41], [1.664, 9.136, 10.054], [10.983, 10.445, 11.255], [9.513, 4.642, 5.786], [1.215, 3.345, 0.304], [10.315, 8.852, 8.284], [4.124, 4.302, 0.633], [2.005, 9.707, 1.509], [8.855, 1.421, 0.016], [4.57, 2.539, 4.378], [8.067, 9.899, 10.206], [8.49, 7.175, 6.203], [5.279, 5.131, 2.812], [5.424, 4.956, 9.55], [8.038, 4.296, 3.257], [6.323, 9.208, 4.069], [0.322, 3.968, 7.215], [8.875, 10.647, 2.855], [0.348, 0.158, 3.768], [2.328, 4.077, 5.88], [4.74, 10.385, 1.796], [0.25, 4.456, 4.12], [1.92, 1.473, 5.375], [3.914, 7.742, 2.498], [6.732, 9.049, 6.986], [7.481, 8.917, 1.412], [9.252, 8.973, 4.698], [8.104, 6.874, 3.22], [0.586, 1.275, 7.566], [2.048, 6.629, 6.25], [1.275, 0.885, 9.932], [10.219, 5.381, 2.001], [4.262, 2.129, 10.44], [7.361, 0.634, 7.993], [3.634, 10.574, 10.501], [10.29, 1.583, 5.455], [6.283, 0.275, 11.067], [7.838, 0.366, 4.954], [3.739, 2.041, 7.06], [9.816, 7.937, 10.923]], "Pb": [[4.501, 8.666, 5.983], [3.66, 5.717, 7.929], [8.479, 1.865, 2.201]]}}, "run_times": ["melt and quench on the learned potential PET-MAD-S 1.6 (with VASP's single points, to correct its pressure), 6 runs (97 to 104 atoms): 8,377 to 9,387 s each on 4 vCPUs (AMD EPYC).", "r²SCAN+rVV10 relaxation in VASP, 6 runs (97 to 104 atoms): 499 to 1,018 s each on 16 vCPUs (AMD EPYC, Intel Xeon).", "r²SCAN response to a field in VASP, 4 runs (97 atoms): 2,263 to 5,903 s each on 16 vCPUs (AMD EPYC, Intel Xeon).", "r²SCAN+rVV10 force constants in VASP, 4 runs (97 atoms): 660 to 1,036 s each on 16 vCPUs (AMD EPYC, Intel Xeon).", "r²SCAN+rVV10 elastic constants in VASP, 6 runs (97 to 104 atoms): 1,184 to 2,268 s each on 16 vCPUs (AMD EPYC, Intel Xeon).", "HSE06 levels in VASP, 4 runs (97 atoms): 181 to 456 s each on 16 vCPUs (AMD EPYC, Intel Xeon).", "r²SCAN optical spectrum in VASP, 4 runs (97 atoms): 841 to 1,052 s each on 16 vCPUs (AMD EPYC, Intel Xeon).", "r²SCAN response to a field in VASP (again, by damped steps, as the Born charges had missed their sum rule), 3 runs (97 atoms): 4,401 to 7,169 s each on 16 vCPUs (AMD EPYC, Intel Xeon)."]}